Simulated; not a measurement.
{"formula": "Fr2NaBi", "space_group": "P6_3/mmc", "property": "electric field gradients and quadrupole couplings", "method": {"name": "r²SCAN+rVV10", "program": "dft", "known_error": "In our tests on 74 crystals, 83 quadrupole couplings of various elements lay typically 10% from the measured ones, and within 25% four times in five, though small ones can be far off."}, "notes": ["The gradients are for atoms at rest. Vzz is the tensor's principal value of largest size. A coupling is the size of eQVzz/h, for the isotope's tabulated quadrupole moment Q (Stone, IAEA, INDC(NDS)-0833, 2021, and for Bi arXiv:2503.19488). The gradients are calculated with harder PAW data than usual, which can change the gradients at elements other than Bi by about a tenth.", "Spin–orbit coupling is left out, which can move the gradients at and beside Bi. In our tests it moved some heavy elements' by next to nothing, and Bi's in Bi₂Se₃ by over half.", "The remaining notes are on the crystal's structure and ground state.", "Nearly all the compounds of Fr from which the hull is built are copies of like elements' compounds, so a missing competing phase is likelier than usual.", "Without spin–orbit coupling, the gap in r²SCAN+rVV10 of a compound of Pb, Bi or Po can be far wider than the real one, as it is in PbTe and Bi₂Te₃.", "With spin–orbit coupling a gap in r²SCAN+rVV10 is usually too narrow, so it needn't be nearer the real one than the gap without."], "structure": {"cell": {"a": 5.879, "c": 13.107}, "sites": [["Fr", "4f", "1/3", "2/3", 0.588], ["Na", "2b", 0, 0, 0.25], ["Bi", "2c", "1/3", "2/3", 0.25]], "relaxed_in": "r²SCAN+rVV10", "starting_structure": "a guess, made by putting other elements into another crystal's structure, with its cell estimated from like compounds, by learned potentials and a fit to DFT's volumes"}, "values": {"sites": {"Fr": {"Vzz_1e21_V_per_m2": -2.75, "asymmetry": 0.0}, "Na": {"Vzz_1e21_V_per_m2": 1.62, "asymmetry": 0.0, "isotope": "23Na", "quadrupole_coupling_size_MHz": 4.08, "highest_NQR_line_MHz": 2.04}, "Bi": {"Vzz_1e21_V_per_m2": -2.76, "asymmetry": 0.0, "Vzz_axis": "along c", "isotope": "209Bi", "quadrupole_coupling_size_MHz": 28.2, "highest_NQR_line_MHz": 4.7}}}, "ground_state": {"method": "r²SCAN+rVV10", "program": "dft", "energy_above_hull_meV_per_atom": 1, "magnetic_order": "none"}, "notes_on_the_results": {"notes": ["By Löwdin's projections, Bi's p orbital along the axis of Vzz holds 1.58 electrons, and the two across it 1.54 each on average. These counts move charge from anions to cations, so they compare only between sites with like neighbours, and to about 0.03 electron. In our tests an imbalance of under 0.2 electron followed the gradient poorly.", "The remaining notes are on the crystal's structure and ground state.", "Spin–orbit coupling takes the ground state's density of states at the Fermi level from 0.00 to 0.08 per eV per atom."]}, "run_times": {"this_property": ["r²SCAN+rVV10 single point with electric field gradients (8 atoms, 147 k-points, 800 eV cutoff): 74 s on 4 vCPUs (Intel Xeon).", "r²SCAN+rVV10 single point (8 atoms, 147 k-points): 42 s on 4 vCPUs (Intel Xeon).", "Together these used 7.7 vCPU-minutes."]}}